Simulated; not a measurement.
{"material": "amorphous SiO₂/largely crystalline HfO₂ with an oxide layer of 75% In and 25% Ta", "family": "dipole layers between amorphous silica and largely crystalline hafnia", "design": {"dopant": "Ta", "codopant": "In", "share": 75}, "added_cations_1e14_per_cm2": {"In": 5.44, "Ta": 1.81}, "method": "Learned potentials made this structure. NEP89 quenched the two films, and PET-MAD relaxed them, and then, with every mass set to 25 u, melted the middle of the stack at 5000 K, held it at 3200 K for 4.5 ps, cooled it to 1400 K in 9 ps and then to 100 K, and relaxed it. r²SCAN at 500 eV (PAW, Γ point, dipole correction) then relaxed it for up to 12 steps, towards 0.12 eV/Å. Atoms tagged 0 stayed where the potentials put them, and those tagged 2 moved as one body. The undoped stacks' and crystalline oxides' values were calculated beforehand in the DFT code, with the same PAW files. A threshold shift is the vacuum step of a blank, which is the same stack with a layer of HfO₂, less this stack's.", "check_against_measurements": "This method missed its check: for six elements, differences between mean shifts were 0.32 V off, where 0.25 was allowed and predicting no change gives 0.44. That supports a large change's direction, and not its size. The other quantities are unchecked. No measured shift was compared for In.", "limits": "There is no silicon channel, gate metal or fixed charge, and the layer was put at the interface by hand. The potentials have no explicit long-range electrostatics. PET-MAD's energies favour large dipoles more than r²SCAN's do, so it probably exaggerates differences between layers. The slab's free faces can set its gap. The melt's height is fixed by an assumed volume for each oxide, which the added thickness mostly repeats.", "note": "This is one small glass. Its step scatters from glass to glass by 0.6 to 1.2 V, depending on the layer, so only the mean of many is a prediction. A state's shares are as the DFT code divides it among the atoms, and another division would give other shares.", "zero_of_the_shifts": "The blank only adds HfO₂ to HfO₂, which should shift nothing, yet its vacuum step lies 0.26 ± 0.05 V from that of the stack with no layer, for an unknown cause. So the zero of these shifts is unsure by about that much, and those from the blank were mostly more negative than the measured ones. This layer's mean shift is negative from the blank and positive from the stack with no layer, so the calculation doesn't show which way it moves a threshold.", "threshold_shift_of_all_cells_V": {"mean": -0.159, "standard_error": 0.066, "cells": 127, "mean_from_the_stack_with_no_layer": 0.106}, "r2SCAN": {"vacuum_step_hafnia_less_silica_eV": -2.284, "slab_gap_eV": 2.275, "highest_filled_state_shares": {"O": 0.96, "Si": 0.03, "Hf": 0.0, "In": 0.01, "Ta": 0.0}, "lowest_empty_state_shares": {"O": 0.51, "Si": 0.0, "Hf": 0.08, "In": 0.38, "Ta": 0.02}, "threshold_shift_V": 0.933, "largest_force_left_eV_per_angstrom": 0.09, "dopants": {"In": {"effective_coordination_number": 4.4, "oxygen_bond_angstrom": 2.103, "share_of_its_oxygens_on_Si": 0.35, "share_of_its_oxygens_on_Hf": 0.65}, "Ta": {"effective_coordination_number": 5.06, "oxygen_bond_angstrom": 1.942, "share_of_its_oxygens_on_Si": 0.0, "share_of_its_oxygens_on_Hf": 0.9}}, "Si_O_Si_bridges": 44, "oxygens_on_one_Si": 8, "O_O_bonds": 0}, "structure_from_the_learned_potentials": {"cell_angstrom": [10.5, 10.5, 29.0], "elements": "O O O O Si O O Si O Si O Si O O O O O Si Si O O Si Si Si O Si O O O Si O O O Si Si O O O Si O Si O O Si O Si O O Si O O O O O Si O O O O O O Si O Si Si O O O Si O O Si O O Hf O O O O O Hf O Hf Hf O O O Hf Hf O Hf Hf O O Hf Hf O O O O O O O O O Hf O O Hf Hf O O O O O O O Hf O O O Hf Hf Hf O Hf Hf O O O Hf O O O Hf O O O Hf O Hf O Hf O In O O O O In O O O Ta O O In O In O In In Ta O O O", "tags": "1110101011001110101010100111111101010000011100000000000110011100111100011122121222121121222221111111221212212122121121211121112222122112211121221111111111111111111111", "positions_angstrom": [[9.7, 5.768, 12.01], [7.872, 8.389, 9.784], [9.74, 2.769, 12.03], [5.884, 2.443, 5.623], [0.524, 1.842, 11.666], [0.564, 1.267, 5.538], [7.305, 1.675, 12.189], [8.22, 1.629, 8.423], [8.606, 5.973, 9.563], [4.029, 5.128, 10.537], [4.979, 0.571, 7.388], [3.121, 4.092, 7.806], [6.377, 9.605, 11.549], [0.806, 9.115, 10.245], [0.529, 8.326, 12.862], [8.508, 2.124, 5.383], [9.457, 9.662, 14.834], [9.2, 8.319, 6.0], [1.511, 8.067, 9.167], [8.0, 7.351, 5.394], [5.661, 1.181, 9.807], [5.835, 0.018, 8.641], [7.485, 8.401, 11.374], [1.862, 1.843, 8.9], [3.276, 1.653, 5.754], [4.441, 7.72, 9.197], [8.449, 2.058, 9.922], [3.197, 4.907, 9.17], [8.568, 8.824, 12.501], [9.611, 8.484, 13.68], [7.675, 4.199, 11.327], [0.949, 6.618, 9.524], [7.012, 6.582, 7.671], [8.329, 5.681, 11.156], [3.934, 6.487, 6.293], [3.037, 8.278, 9.716], [9.583, 1.3, 7.62], [5.411, 6.386, 5.598], [4.66, 1.943, 6.573], [0.157, 7.94, 5.351], [6.974, 6.236, 6.07], [0.102, 0.317, 12.071], [3.186, 1.803, 9.836], [8.262, 2.697, 11.379], [1.915, 0.639, 7.809], [9.534, 1.0, 6.016], [1.792, 3.168, 7.938], [2.84, 7.321, 5.434], [8.152, 7.243, 8.631], [7.395, 0.229, 8.235], [2.162, 9.77, 5.548], [4.149, 7.168, 7.734], [7.429, 4.682, 5.752], [3.195, 5.057, 6.518], [1.643, 8.293, 5.931], [4.718, 1.309, 12.094], [4.93, 6.482, 10.174], [9.048, 9.944, 5.749], [7.467, 2.858, 7.665], [7.256, 6.81, 11.698], [4.814, 3.684, 10.786], [6.184, 0.511, 12.367], [4.41, 3.12, 7.662], [1.981, 0.748, 6.163], [4.557, 2.077, 10.607], [0.708, 1.884, 10.027], [5.422, 9.012, 9.026], [1.798, 2.344, 12.505], [7.337, 3.072, 6.057], [9.196, 7.953, 7.603], [1.437, 8.235, 7.528], [1.077, 9.532, 11.81], [9.4, 9.708, 17.718], [3.747, 2.843, 20.024], [2.21, 0.521, 23.221], [0.458, 6.919, 23.645], [8.05, 5.612, 19.567], [2.214, 9.767, 21.637], [0.24, 8.502, 19.968], [5.711, 9.775, 21.633], [9.209, 0.522, 23.219], [5.711, 7.248, 21.834], [9.178, 3.661, 19.104], [5.71, 0.524, 23.218], [0.415, 0.722, 20.23], [9.252, 7.236, 14.698], [5.71, 1.998, 21.828], [2.159, 4.597, 19.352], [7.462, 8.361, 22.117], [7.461, 4.479, 23.59], [5.71, 5.774, 23.222], [0.462, 3.107, 22.119], [3.962, 4.478, 23.594], [9.148, 6.969, 17.349], [9.198, 0.055, 19.553], [9.681, 5.525, 15.869], [2.963, 7.717, 17.338], [6.96, 0.43, 19.277], [3.841, 5.684, 19.704], [1.9, 2.051, 18.046], [0.46, 4.477, 23.59], [9.211, 7.243, 21.824], [0.537, 3.454, 20.042], [7.464, 6.921, 23.644], [2.854, 4.363, 17.419], [7.461, 3.111, 22.116], [2.21, 7.24, 21.831], [7.986, 4.016, 17.315], [3.959, 8.359, 22.121], [5.859, 0.557, 15.761], [7.461, 9.729, 23.592], [0.459, 9.726, 23.588], [3.906, 0.082, 15.213], [2.211, 1.99, 21.829], [7.789, 8.513, 19.946], [7.236, 3.133, 19.998], [3.958, 6.92, 23.649], [5.774, 9.286, 19.555], [9.212, 1.993, 21.83], [1.33, 1.133, 15.569], [5.899, 7.237, 18.658], [2.232, 7.974, 19.133], [3.96, 3.11, 22.119], [1.312, 3.308, 16.26], [2.986, 5.414, 11.735], [5.836, 5.402, 19.601], [2.21, 5.77, 23.222], [5.71, 4.526, 21.635], [3.96, 1.67, 23.645], [3.962, 9.728, 23.594], [9.313, 7.123, 19.336], [7.459, 1.672, 23.643], [9.208, 9.77, 21.634], [4.392, 0.367, 19.54], [5.569, 2.031, 19.24], [9.211, 4.52, 21.633], [0.46, 1.668, 23.648], [3.963, 8.403, 20.066], [2.258, 1.068, 19.77], [2.107, 9.922, 18.509], [9.21, 5.773, 23.216], [6.218, 9.062, 16.54], [0.461, 8.356, 22.116], [2.213, 4.519, 21.638], [4.86, 7.319, 16.85], [8.283, 4.623, 14.729], [4.837, 1.664, 17.303], [0.989, 6.251, 19.289], [5.452, 3.987, 18.236], [2.807, 0.977, 13.64], [10.5, 4.395, 17.605], [9.807, 2.704, 15.682], [3.193, 2.995, 15.324], [4.492, 3.803, 16.447], [5.971, 2.827, 15.387], [9.242, 1.794, 18.51], [2.824, 0.478, 16.891], [0.869, 4.947, 15.187], [8.3, 8.581, 16.3], [2.543, 9.906, 12.311], [1.075, 5.919, 11.414], [9.907, 0.692, 16.293], [7.886, 3.121, 15.748], [4.993, 5.511, 15.898], [6.193, 0.127, 13.913], [7.778, 1.102, 16.092]]}, "structure_after_r2SCAN": {"cell_angstrom": [10.5, 10.5, 29.0], "elements": "O O O O Si O O Si O Si O Si O O O O O Si Si O O Si Si Si O Si O O O Si O O O Si Si O O O Si O Si O O Si O Si O O Si O O O O O Si O O O O O O Si O Si Si O O O Si O O Si O O Hf O O O O O Hf O Hf Hf O O O Hf Hf O Hf Hf O O Hf Hf O O O O O O O O O Hf O O Hf Hf O O O O O O O Hf O O O Hf Hf Hf O Hf Hf O O O Hf O O O Hf O O O Hf O Hf O Hf O In O O O O In O O O Ta O O In O In O In In Ta O O O", "tags": "1110101011001110101010100111111101010000011100000000000110011100111100011122121222121121222221111111221212212122121121211121112222122112211121221111111111111111111111", "positions_angstrom": [[9.714, 5.818, 11.995], [7.849, 8.409, 9.723], [9.748, 2.771, 12.026], [5.884, 2.443, 5.623], [0.54, 1.866, 11.645], [0.564, 1.267, 5.538], [7.322, 1.721, 12.173], [8.22, 1.629, 8.423], [8.606, 5.99, 9.565], [4.031, 5.152, 10.528], [4.979, 0.571, 7.388], [3.121, 4.092, 7.806], [6.394, 9.63, 11.438], [0.837, 9.25, 10.13], [0.613, 8.271, 12.657], [8.508, 2.124, 5.383], [9.613, 9.596, 14.638], [9.2, 8.319, 6.0], [1.509, 8.097, 9.152], [8.0, 7.351, 5.394], [5.676, 1.2, 9.799], [5.835, 0.018, 8.641], [7.493, 8.424, 11.299], [1.862, 1.843, 8.9], [3.276, 1.653, 5.754], [4.44, 7.717, 9.194], [8.461, 2.066, 9.916], [3.187, 4.913, 9.172], [8.646, 8.882, 12.328], [9.684, 8.444, 13.468], [7.691, 4.229, 11.311], [0.901, 6.69, 9.589], [7.012, 6.582, 7.671], [8.346, 5.712, 11.156], [3.934, 6.487, 6.293], [3.033, 8.245, 9.733], [9.583, 1.3, 7.62], [5.411, 6.386, 5.598], [4.66, 1.943, 6.573], [0.157, 7.94, 5.351], [6.974, 6.236, 6.07], [0.171, 0.33, 12.073], [3.188, 1.799, 9.838], [8.284, 2.736, 11.352], [1.915, 0.639, 7.809], [9.534, 1.0, 6.016], [1.792, 3.168, 7.938], [2.84, 7.321, 5.434], [8.152, 7.243, 8.631], [7.395, 0.229, 8.235], [2.162, 9.77, 5.548], [4.149, 7.168, 7.734], [7.429, 4.682, 5.752], [3.195, 5.057, 6.518], [1.643, 8.293, 5.931], [4.755, 1.327, 12.066], [4.956, 6.483, 10.154], [9.048, 9.944, 5.749], [7.467, 2.858, 7.665], [7.267, 6.851, 11.691], [4.812, 3.701, 10.774], [6.231, 0.522, 12.271], [4.41, 3.12, 7.662], [1.981, 0.748, 6.163], [4.566, 2.104, 10.575], [0.701, 1.883, 10.013], [5.399, 9.023, 9.018], [1.818, 2.391, 12.452], [7.337, 3.072, 6.057], [9.196, 7.953, 7.603], [1.437, 8.235, 7.528], [1.148, 9.579, 11.696], [9.519, 9.673, 17.422], [3.854, 2.829, 19.645], [2.299, 0.518, 22.825], [0.546, 6.917, 23.249], [8.117, 5.595, 19.185], [2.302, 9.765, 21.24], [0.346, 8.472, 19.62], [5.8, 9.772, 21.237], [9.298, 0.52, 22.823], [5.799, 7.245, 21.438], [9.285, 3.644, 18.697], [5.799, 0.522, 22.821], [0.477, 0.738, 19.893], [9.248, 7.19, 14.437], [5.799, 1.995, 21.431], [2.207, 4.538, 18.897], [7.55, 8.359, 21.721], [7.55, 4.477, 23.194], [5.799, 5.772, 22.826], [0.55, 3.105, 21.723], [4.05, 4.476, 23.197], [9.28, 6.916, 17.037], [9.266, 0.051, 19.204], [9.756, 5.458, 15.544], [3.042, 7.735, 16.978], [7.064, 0.443, 18.928], [3.868, 5.681, 19.252], [2.012, 2.04, 17.71], [0.549, 4.475, 23.194], [9.3, 7.24, 21.428], [0.613, 3.424, 19.662], [7.552, 6.919, 23.248], [2.991, 4.322, 16.992], [7.55, 3.109, 21.72], [2.299, 7.238, 21.434], [8.236, 4.103, 16.824], [4.048, 8.357, 21.724], [5.988, 0.535, 15.586], [7.549, 9.727, 23.196], [0.548, 9.724, 23.191], [4.066, 0.005, 15.013], [2.299, 1.988, 21.433], [7.878, 8.502, 19.548], [7.36, 3.108, 19.61], [4.047, 6.918, 23.253], [5.877, 9.266, 19.074], [9.3, 1.991, 21.433], [1.474, 1.069, 15.282], [5.973, 7.191, 18.26], [2.341, 7.902, 18.796], [4.048, 3.108, 21.722], [1.46, 3.276, 15.833], [3.02, 5.477, 11.74], [5.898, 5.418, 19.22], [2.299, 5.768, 22.826], [5.798, 4.523, 21.239], [4.048, 1.668, 23.249], [4.05, 9.726, 23.198], [9.424, 7.081, 19.012], [7.548, 1.669, 23.246], [9.297, 9.768, 21.238], [4.497, 0.331, 19.04], [5.671, 2.041, 18.895], [9.3, 4.518, 21.236], [0.549, 1.666, 23.252], [4.086, 8.387, 19.674], [2.314, 1.039, 19.419], [2.131, 9.869, 18.217], [9.299, 5.771, 22.82], [6.32, 9.109, 16.477], [0.55, 8.354, 21.72], [2.301, 4.517, 21.241], [4.913, 7.274, 16.467], [8.453, 4.54, 14.263], [4.945, 1.758, 16.965], [1.062, 6.216, 18.913], [5.613, 4.006, 17.852], [2.938, 1.014, 13.481], [10.717, 4.328, 17.258], [9.967, 2.657, 15.295], [3.345, 2.924, 14.924], [4.644, 3.764, 16.06], [6.118, 2.795, 15.029], [9.332, 1.784, 18.122], [2.929, 0.385, 16.628], [0.958, 4.942, 14.826], [8.394, 8.544, 16.063], [2.615, 9.912, 12.207], [1.118, 6.058, 11.495], [10.035, 0.677, 16.006], [8.038, 3.084, 15.308], [5.139, 5.484, 15.529], [6.326, 0.021, 13.774], [7.923, 1.097, 15.784]]}, "run_times": ["melt and quench of 2 cells with the learned potential PET-MAD, 64 runs (166 atoms): 2,047 to 6,101 s each on 4 vCPUs (AMD EPYC, Intel Xeon).", "r²SCAN relaxation, 128 runs (166 atoms): 127 to 1,337 s each on 16 vCPUs (AMD EPYC, Intel Xeon).", "HSE06 single point, 4 runs (166 atoms): 655 to 1,292 s each on 16 vCPUs (AMD EPYC, Intel Xeon)."]}